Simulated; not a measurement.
{"material": "amorphous Al₇₂Ta₂₈ oxide", "nominal_atomic_percent": {"Al": 25.9, "O": 64.03, "Ta": 10.07}, "how_its_cells_were_made": "The learned potential PET-MAD-S 1.6 cooled 6 melts of about 100 atoms (starting temperature 3800 to 4300 K) at 83 to 95 K/ps, with its pressure corrected to DFT's, to 45% of their starting temperature, and then to 300 K in a few ps. VASP, in r²SCAN+rVV10 without spin, then relaxed each glass's atoms and volume at 0 K. Springs kept the hot anions from pairing. So fast a quench leaves more disorder than a real glass has, and the composition may really crystallise or unmix.", "cell": "Number 5 of 6. One cell's values scatter about the glass's.", "atoms_in_the_cell": {"Al": 26, "O": 64, "Ta": 10}, "structure": {"method": "A learned potential's quench, last relaxed in r²SCAN+rVV10 by our DFT code.", "cubic_cell_side_angstrom": 10.75, "positions_angstrom": {"Al": [[8.72, 1.29, 2.77], [7.67, 4.7, 7.24], [8.09, 10.14, 8.53], [5.28, 8.49, 2.25], [0.02, 1.01, 5.08], [5.58, 1.71, 0.26], [4.87, 4.36, 6.16], [7.79, 4.08, 10.58], [2.12, 4.26, 9.52], [8.99, 5.49, 2.37], [0.89, 6.89, 4.65], [3.72, 1.45, 8.8], [8.81, 7.16, 6.52], [6.24, 6.5, 4.69], [1.7, 9.35, 3.94], [6.28, 0.45, 3.81], [2.71, 8.93, 6.54], [1.64, 4.85, 2.11], [9.13, 3.49, 4.88], [9.9, 5.75, 9.35], [4.45, 5.49, 2.87], [9.42, 1.96, 7.66], [3.94, 2.59, 2.62], [6.58, 2.47, 8.2], [6.92, 3.6, 2.35], [1.0, 6.3, 7.45]], "O": [[7.07, 1.91, 3.06], [5.47, 9.86, 3.2], [8.22, 10.46, 3.42], [2.13, 8.03, 5.14], [8.93, 8.19, 5.02], [9.83, 10.15, 8.97], [0.0, 4.04, 5.15], [6.17, 8.1, 5.29], [8.61, 7.27, 2.57], [8.78, 3.36, 6.65], [4.05, 1.57, 1.19], [2.09, 5.2, 6.51], [2.34, 10.05, 2.47], [2.33, 7.51, 7.79], [6.14, 10.14, 8.44], [4.21, 9.12, 0.9], [5.24, 7.68, 9.46], [0.72, 5.12, 8.77], [4.97, 5.25, 4.66], [9.36, 6.79, 10.67], [5.06, 5.75, 7.22], [6.51, 8.26, 1.02], [6.83, 2.86, 0.65], [5.16, 3.89, 2.48], [2.83, 10.26, 5.16], [9.53, 4.2, 10.34], [3.13, 5.72, 1.81], [10.09, 0.85, 6.6], [5.51, 6.91, 3.02], [10.42, 2.13, 9.11], [6.22, 3.43, 6.74], [3.57, 3.25, 5.8], [0.46, 8.01, 3.34], [3.35, 5.5, 9.44], [8.19, 4.32, 3.59], [7.92, 8.81, 7.23], [4.37, 8.67, 7.08], [10.7, 7.47, 8.56], [4.56, 1.53, 3.95], [7.55, 5.91, 5.82], [4.05, 0.93, 7.16], [7.88, 1.24, 8.25], [10.62, 6.69, 6.09], [1.6, 9.94, 7.5], [5.28, 2.12, 9.31], [1.61, 1.87, 5.2], [2.44, 3.38, 3.11], [3.88, 10.71, 9.82], [6.36, 0.19, 0.42], [2.58, 2.71, 8.94], [6.25, 0.2, 5.59], [1.78, 5.57, 3.94], [0.16, 10.27, 4.17], [9.5, 1.92, 1.32], [1.41, 3.92, 0.41], [9.56, 9.39, 1.43], [9.62, 1.97, 4.12], [1.35, 1.17, 0.49], [7.71, 9.09, 9.92], [1.59, 9.33, 10.49], [7.62, 5.03, 1.32], [8.76, 5.96, 7.96], [7.27, 3.98, 8.9], [10.64, 5.09, 2.26]], "Ta": [[0.62, 9.18, 8.88], [4.07, 6.81, 8.36], [0.02, 2.56, 0.1], [3.44, 1.26, 5.47], [8.42, 8.15, 0.7], [1.82, 4.03, 5.07], [6.12, 9.39, 6.58], [2.69, 10.57, 0.74], [5.66, 9.47, 10.27], [9.47, 8.95, 3.48]]}}, "density": {"method": "The volume that VASP's r²SCAN+rVV10 gave after the learned potential's quench.", "known_error": "It was 4% from the measured density (root mean square) in 45 oxide glasses and dense films.", "g_per_cm3": 4.73}, "thermal_conductivity": {"method": "Calculated by the harmonic theory of Allen and Feldman, in r²SCAN+rVV10 without spin, by our plane-wave PAW DFT code. That relaxed the cell's atoms again at its volume, to 0.003 eV/Å, and found its force constants by perturbation theory, at 500 eV and Γ. They were interpolated to 4×4×4 wavevectors, with the long-ranged forces of the Born charges. A mode's diffusivity sums its couplings to the others by the heat flux, and we gave that sum's delta function a Gaussian's standard deviation of 1.4 meV, which is four spacings of the lower half of the modes. The modes have Bose–Einstein statistics, and the structure is frozen at every temperature. Anharmonicity, the long free paths of sound waves, any electrons' heat and a film's interfaces are left out.", "known_error": "It usually reads low, and it failed its check on films. For about 55 bulk oxide glasses at room temperature, it gave a median 0.8 of the measured value, and 0.65 to 1.1 for eight in ten. About a quarter of those were measured as diffusivities, which we multiplied by our own heat capacities. For 19 oxide and nitride films the median was 0.8 too, but that range was 0.5 to 1.6, and it predicted the changes between one laboratory's films no better than assuming none. In–Zn and In–Ga–Zn oxides read 0.45 to 0.75, and no oxide of Hf or Zr could be checked. Other temperatures are nearly unchecked, and the cold values can be much lower still, as Si₃N₄'s was at 100 K.", "at_300_k_w_per_m_k": 0.907, "along_x_y_and_z_at_300_k_w_per_m_k": [0.87, 0.879, 0.972], "by_temperature_w_per_m_k": {"100 K": 0.4, "150 K": 0.587, "200 K": 0.726, "250 K": 0.83, "300 K": 0.907, "400 K": 1.01, "500 K": 1.07, "600 K": 1.11}}, "dielectric_response": {"method": "Perturbation theory in r²SCAN+rVV10 by our DFT code, on a shifted 2×2×2 mesh, with the ions' part from the harmonic modes at Γ. One soft mode can dominate that part in a cell.", "known_error": "These weren't themselves checked against measurements. In 356 oxide cells both constants were a median 2% above those of a method in VASP, whose static constant erred by about 25% against measured oxides. That one was 1.6 to 1.8 times too high for five of nine films with much La or Zr, and only 0.4 to 0.6 of the four highest measured constants, those of Nb₂O₅, SrTa₂O₆, LaLuO₃ and a bismuth borate.", "electronic_dielectric_constant": 3.16, "static_dielectric_constant": 10.2, "mean_born_charges_e": {"Al": 2.94, "O": -1.98, "Ta": 5.06}}, "run_times": ["r²SCAN+rVV10 relaxation, perturbation theory with a field and Allen–Feldman sums in our DFT code (100 atoms): 381 s on 16 vCPUs (AMD EPYC)."]}